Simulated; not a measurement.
{"formula": "La4Cu3Zn", "space_group": "Pmm2", "property": "orbital make-up of the electronic states", "method": {"name": "r²SCAN, with Löwdin's projections of the states", "program": "our DFT code", "known_error": "In our tests on 61 crystals, our DFT code and VASP agreed within 0.05 eV on a centre and 1 point on a share nine times in ten, but another choice of orbitals often changes a share by 10 to 60% of itself, and typically moves a centre by 0.1 eV, or by 0.3 for an early metal's d and 0.7 for a metal's p."}, "notes": ["Our DFT code projects the states on free atoms' orbitals, made orthogonal by Löwdin's method, and our own script averages over energy, so counts and shares are approximate.", "A shell's centre is the mean energy of the middle 80% of its filled states, over all its element's atoms, and its marks are the means around their 10% and 90% points. Its count includes its share of the bonds, so a formally empty shell has one too.", "In our tests against measurement (in arXiv:1505.05245 and arXiv:2007.11150), r²SCAN put the d states of Zn and Cd 1.6 to 3.2 eV too high.", "Energies are from the Fermi level, and states are counted down to −12 eV, or −17 for La 5d and Zn 3d. A shell may have gaps between its marks, so its centre is a mean and needn't be a level. Weight in a distant band can pull a mark far out, and the centre too.", "Densities of states are of both spins, and are converged to about 5%, except beside narrow peaks and in dips. Those at the Fermi level are averaged over about 0.1 eV, so beside a steep edge they take in its tail.", "The rest of the states lies in shells that aren't named, such as most elements' outer s, or in no orbital, as between the atoms. Most metals' empty p shells aren't projected on, so their neighbours' counts and shares take in part of that weight.", "The d shell of La is wide enough to take in part of the neighbours' states, so its weight in the filled states and at the Fermi level can be too high.", "The f shell of La is empty in the free atom, so its count is mixed in from other states, and its weight in the filled states and at the Fermi level depends much on the projection."], "caution": "The crystal's structure or ground state is in some doubt; see the notes after the results.", "structure": {"cell": {"a": 4.485, "b": 4.5, "c": 9.998}, "sites": [["La", "1a", 0, 0, 0], ["La", "1b", 0, 0.5, 0.3088], ["La", "1c", 0.5, 0, 0.4939], ["La", "1d", 0.5, 0.5, 0.7877], ["Cu", "1a", 0, 0, 0.698], ["Cu", "1b", 0, 0.5, 0.5937], ["Cu", "1c", 0.5, 0, 0.2059], ["Zn", "1d", 0.5, 0.5, 0.0961]], "relaxed_in": "r²SCAN", "starting_structure": "a calculated one from the Alexandria database"}, "values": {"filled_shells": {"La 5d": {"electrons_per_atom": 2.4, "centre_eV": -1.45, "lower_mark_eV": -4.0, "upper_mark_eV": -0.2}, "La 4f": {"electrons_per_atom": 0.1, "centre_eV": -1.32, "lower_mark_eV": -3.7, "upper_mark_eV": -0.1}, "Cu 3d": {"electrons_per_atom": 9.7, "centre_eV": -3.18, "lower_mark_eV": -3.7, "upper_mark_eV": -2.6}, "Zn 3d": {"electrons_per_atom": 9.9, "centre_eV": -7.22, "lower_mark_eV": -7.3, "upper_mark_eV": -7.2}}, "states_at_the_fermi_level_per_eV_per_atom": 0.92, "mean_states_per_eV_per_atom_in_ranges_from_the_fermi_level": {"−1.5 to 0 eV": 0.75, "−0.3 to 0 eV": 1.03, "0 to 0.3 eV": 0.8, "0 to 1.5 eV": 1.06}, "shares_at_the_fermi_level_percent": {"La 5d": 69, "La 4f": 7, "Cu 3d": 4, "the rest": 21}, "states_at_the_fermi_level_per_eV_per_atom_of_its_element": {"La 5d": 1.27, "La 4f": 0.12, "Cu 3d": 0.093, "Zn 3d": 0.011}}, "ground_state": {"method": "r²SCAN", "program": "our DFT code", "energy_above_hull_meV_per_atom": 18, "magnetic_order": "none"}, "notes_on_the_results": {"notes": ["Within 1.5 eV of the Fermi level the density of states, per eV and atom and averaged over about 0.1 eV, is highest (1.57) at +1.05 eV. Within 1.5 eV of the Fermi level it is lowest (0.12) at the lower end of that range.", "The remaining notes are on the crystal's structure and ground state.", "The crystal's relaxation moved far from the starting structure."]}, "run_times": {"this_property": ["Our DFT code, r²SCAN single point with density of states (8 atoms, 256 k-points, 1,575-point k-mesh for the density of states): 63 s on 16 vCPUs (AMD EPYC)."]}}